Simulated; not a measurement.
{"formula": "Mn2Ir9Zn", "space_group": "P4/mmm", "property": "a calculation that gave no result", "of": {"calculation": "magnetocrystalline anisotropy", "settings": {"functional": "r2SCAN", "self-consistent": false}}, "method": {"name": "magnetocrystalline anisotropy, for the crystal as relaxed in r²SCAN", "program": "dft"}, "notes": ["The remaining notes are on the crystal's structure and ground state.", "r²SCAN can give a metal moments that are too large, or that the real one lacks, and can choose the wrong order."], "caution": "The crystal's structure or ground state is in some doubt; see the notes after the results.", "structure": {"cell": {"a": 3.829, "c": 11.428}, "sites": [["Mn", "2g", 0, 0, 0.3315], ["Ir", "1c", 0.5, 0.5, 0], ["Ir", "2e", 0, 0.5, 0.5], ["Ir", "2h", 0.5, 0.5, 0.3346], ["Ir", "4i", 0, 0.5, 0.1695], ["Zn", "1a", 0, 0, 0]], "relaxed_in": "r²SCAN", "starting_structure": "a calculated one from the Alexandria database"}, "ground_state": {"method": "r²SCAN", "program": "dft", "energy_above_hull_meV_per_atom": 78, "magnetic_order": "antiferromagnetic"}, "notes_on_the_results": {"notes": ["The anisotropy is not settled, since the finest k-mesh gives K = 0.79 MJ/m³, but only to within about 0.48. Spin–orbit coupling is added to the collinear state by second variation. In r²SCAN the spin moments within atomic spheres are Mn ±3.32 μB. The finest k-mesh has 4,374 points, with 184 empty bands and a smearing of 0.1 eV.", "The remaining notes are on the crystal's structure and ground state.", "In its magnetic order, a distortion strains the crystal by up to 0.3%, which is averaged out in the structure that is given."]}, "run_times": {"this_calculation": ["r²SCAN single point with force-theorem magnetic anisotropy, 2 runs (24 atoms, 162 k-points, spin-polarised): 1.9 min and 7.2 min (1,296-point k-mesh for the non-self-consistent bands) on 16 vCPUs (AMD EPYC).", "r²SCAN single point with force-theorem magnetic anisotropy (24 atoms, 162 k-points, 4,374-point k-mesh for the non-self-consistent bands, spin-polarised): 27 min on 32 vCPUs (Intel Xeon).", "pymatgen, Ewald sums of magnetic dipoles: 1 s on 4 vCPUs (AMD EPYC).", "Together these used 17 vCPU-hours."]}}